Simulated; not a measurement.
{"material": "amorphous Y₀.₇B₀.₃O₁.₅ on GaN", "family": "amorphous insulators on GaN and silicon carbide", "design": {"channel": "GaN", "host": "Y", "guest": "B", "share": 0.3, "nitrogen": 0}, "what": "one cell of amorphous Y₀.₇B₀.₃O₁.₅", "formula": "Y28B12O60", "method": "Quenched from the melt with the learned potential PET-MAD, which also gave the vibrations, and relaxed with its cell in r²SCAN (our DFT code). The gap with vibrations is from one snapshot, so its difference from the gap at rest is noisy. A gap is at Γ. It passes over one filled level for every 20 anions, and up to as many empty ones that are spread over fewer than ten atoms. The optical permittivity is from r²SCAN in VASP.", "check_against_measurements": {"summary": "Barriers for holes were compared with 18 photoemission values from three groups, mostly of simple oxides on GaN. A change of insulator within one group's values was 0.63 eV off, against 1.03 eV for predicting no change, but among the metal oxides alone it was hardly better than predicting no change. Barriers for electrons failed the same check (1.6 eV off, no better than no change), and oxynitrides, the interface's own dipole and the other properties are unchecked.", "properties": {"barrier for holes": {"bar": "missed, with an error in a change of 0.63 eV, where 0.5 was allowed and predicting no change gives 1.03", "least_change_taken_as_resolved": "0.65 eV"}}, "failed": {"barrier for electrons": "an error in a change of 1.63 eV, against a bar of 0.50 and 1.60 for predicting no change"}}, "known_limit": "Against 12 measured cases on GaN and SiC, ten of this method's conduction edges were within about 0.8 eV, as often high as low. MgO's was about 3 eV too low, and that of an oxide of Al and Ti 1.5 eV too high. So a change in the barrier for electrons between insulators was no better than predicting none.", "caveats": ["By our own rule, a cell is partly crystallised if its cations' strongest Bragg peak is over half a perfect crystal's. Glassy ones have 0.15 to 0.4 of it, and some lie between.", "The hybrid's gaps of these glasses can miss those of real films by about 2 eV either way. Silica's is 9.9 eV against a measured 8.9 (Afanas'ev and Stesmans, 2000), and MgO's barriers on GaN are 2.3 eV for holes and 0.1 for electrons, against a measured 1.2 and 2.8 (Supardan and colleagues, 2019)."], "quench_ps": 13.8, "partly_crystallised": false, "density_g_cm3": 4.206, "optical_permittivity_zz": 3.342, "gap_ev": {"r2scan": 4.431, "hse06": 5.45, "dielectric_dependent_pbe0": 6.641, "dielectric_dependent_pbe0_with_vibrations": 6.482}, "cations": {"B": {"anions_around": 3.0, "median_bond_angstrom": 1.374}, "Y": {"anions_around": 6.5, "median_bond_angstrom": 2.32}}, "largest_force_left_ev_angstrom": 0.033, "structure_from_learned_potential": {"lattice_angstrom": [[11.251, 0.0, 0.0], [0.0, 11.251, 0.0], [0.0, 0.0, 11.251]], "sites_fractional": [["B", 0.2512, 0.5506, 0.7156], ["B", 0.3536, 0.809, 0.9284], ["B", 0.7179, 0.6597, 0.8225], ["Y", 0.9582, 0.0141, 0.2088], ["Y", 0.5757, 0.9521, 0.9846], ["O", 0.0806, 0.7338, 0.4747], ["O", 0.6081, 0.8275, 0.1281], ["Y", 0.7262, 0.3794, 0.7044], ["O", 0.2595, 0.3054, 0.0482], ["O", 0.3035, 0.2679, 0.6819], ["O", 0.4968, 0.3544, 0.1612], ["O", 0.8967, 0.0011, 0.5874], ["O", 0.0604, 0.2523, 0.8764], ["B", 0.0071, 0.285, 0.3582], ["O", 0.6743, 0.2618, 0.4358], ["O", 0.5557, 0.4319, 0.4074], ["O", 0.5073, 0.6745, 0.5173], ["O", 0.4574, 0.3399, 0.8818], ["Y", 0.0746, 0.6991, 0.7095], ["O", 0.453, 0.0611, 0.617], ["Y", 0.0716, 0.2412, 0.0843], ["O", 0.1876, 0.0815, 0.5562], ["B", 0.5934, 0.339, 0.4829], ["O", 0.6596, 0.9056, 0.5012], ["Y", 0.2424, 0.9513, 0.2027], ["O", 0.4667, 0.7619, 0.9291], ["Y", 0.6982, 0.6767, 0.5852], ["Y", 0.4334, 0.7195, 0.1523], ["O", 0.2365, 0.6168, 0.616], ["O", 0.1828, 0.085, 0.8386], ["O", 0.0864, 0.9306, 0.3212], ["O", 0.1163, 0.5417, 0.1967], ["O", 0.6499, 0.5697, 0.7691], ["Y", 0.4918, 0.2056, 0.7313], ["O", 0.3095, 0.8482, 0.0377], ["Y", 0.2857, 0.9882, 0.6983], ["Y", 0.8022, 0.4724, 0.027], ["Y", 0.6926, 0.8749, 0.2996], ["O", 0.1255, 0.0537, 0.0871], ["O", 0.5692, 0.0528, 0.2999], ["Y", 0.4817, 0.5433, 0.8999], ["O", 0.8601, 0.8388, 0.2222], ["O", 0.4155, 0.5589, 0.3098], ["O", 0.7849, 0.3513, 0.8863], ["O", 0.9778, 0.7795, 0.8679], ["Y", 0.723, 0.1979, 0.2311], ["Y", 0.7414, 0.0821, 0.5256], ["Y", 0.7946, 0.1557, 0.922], ["O", 0.361, 0.0552, 0.3333], ["O", 0.8939, 0.3253, 0.3285], ["Y", 0.049, 0.7323, 0.2579], ["O", 0.7694, 0.4956, 0.5591], ["O", 0.7683, 0.6397, 0.93], ["B", 0.0161, 0.5231, 0.1315], ["O", 0.3073, 0.8653, 0.5361], ["O", 0.1479, 0.52, 0.7778], ["O", 0.7678, 0.9471, 0.9292], ["O", 0.2813, 0.8247, 0.8323], ["O", 0.9196, 0.6297, 0.3921], ["Y", 0.7876, 0.4817, 0.3713], ["Y", 0.4666, 0.9503, 0.4712], ["Y", 0.2373, 0.2517, 0.5006], ["O", 0.3499, 0.3731, 0.3776], ["O", 0.3542, 0.5139, 0.7624], ["O", 0.6389, 0.1445, 0.0479], ["O", 0.0653, 0.3217, 0.4573], ["B", 0.456, 0.0555, 0.2551], ["Y", 0.8794, 0.9089, 0.7564], ["Y", 0.4457, 0.211, 0.0263], ["Y", 0.3056, 0.6989, 0.4519], ["O", 0.5606, 0.3412, 0.5988], ["O", 0.7329, 0.7624, 0.7595], ["O", 0.6676, 0.6726, 0.3775], ["O", 0.2585, 0.7593, 0.2637], ["O", 0.9737, 0.0594, 0.8572], ["O", 0.4587, 0.0757, 0.8787], ["O", 0.9086, 0.7106, 0.593], ["O", 0.428, 0.0406, 0.1375], ["O", 0.7046, 0.3994, 0.1944], ["Y", 0.1227, 0.9107, 0.9329], ["B", 0.552, 0.7017, 0.4079], ["B", 0.5934, 0.4237, 0.1408], ["Y", 0.0688, 0.947, 0.5141], ["O", 0.8794, 0.1689, 0.0998], ["O", 0.0419, 0.8393, 0.0926], ["O", 0.6018, 0.5129, 0.0588], ["O", 0.0635, 0.2052, 0.2804], ["O", 0.9242, 0.6074, 0.1328], ["O", 0.7093, 0.1773, 0.7171], ["B", 0.0725, 0.1347, 0.8497], ["B", 0.4407, 0.453, 0.3685], ["O", 0.4905, 0.7865, 0.3415], ["B", 0.9666, 0.6872, 0.4864], ["Y", 0.2428, 0.3497, 0.8408], ["Y", 0.8588, 0.7848, 0.0317], ["Y", 0.2965, 0.4484, 0.1782], ["O", 0.3617, 0.5693, 0.052], ["O", 0.805, 0.0542, 0.3327], ["O", 0.9949, 0.4242, 0.0658], ["O", 0.0939, 0.8876, 0.6994]]}, "structure_after_r2scan": {"lattice_angstrom": [[11.161, 0.208, 0.175], [0.208, 11.15, 0.047], [0.175, 0.047, 11.362]], "sites_fractional": [["B", 0.2551, 0.5499, 0.7138], ["B", 0.3654, 0.8094, 0.929], ["B", 0.7177, 0.6681, 0.8207], ["Y", 0.9591, 0.0128, 0.2085], ["Y", 0.5804, 0.9511, 0.9884], ["O", 0.0812, 0.7297, 0.4728], ["O", 0.627, 0.8197, 0.1238], ["Y", 0.7242, 0.3795, 0.701], ["O", 0.2608, 0.3074, 0.0529], ["O", 0.302, 0.2704, 0.6885], ["O", 0.4966, 0.3588, 0.1606], ["O", 0.8973, 0.9942, 0.5841], ["O", 0.067, 0.2534, 0.8835], ["B", 0.0023, 0.284, 0.3579], ["O", 0.6655, 0.2512, 0.4394], ["O", 0.5507, 0.4287, 0.4099], ["O", 0.5036, 0.6828, 0.5134], ["O", 0.4618, 0.3399, 0.8812], ["Y", 0.0702, 0.6948, 0.7054], ["O", 0.4552, 0.0526, 0.6201], ["Y", 0.0732, 0.2416, 0.0895], ["O", 0.1839, 0.0889, 0.5597], ["B", 0.5888, 0.3365, 0.4871], ["O", 0.6591, 0.8945, 0.4987], ["Y", 0.2467, 0.9462, 0.2009], ["O", 0.4798, 0.7581, 0.9299], ["Y", 0.6955, 0.6873, 0.5853], ["Y", 0.4477, 0.7074, 0.1469], ["O", 0.2407, 0.6122, 0.6121], ["O", 0.1866, 0.0785, 0.8403], ["O", 0.0875, 0.9268, 0.3191], ["O", 0.1073, 0.5338, 0.1943], ["O", 0.6514, 0.5794, 0.7675], ["Y", 0.4934, 0.2003, 0.732], ["O", 0.3191, 0.8475, 0.0379], ["Y", 0.2816, 0.9843, 0.6949], ["Y", 0.7981, 0.4763, 0.024], ["Y", 0.6943, 0.8732, 0.2974], ["O", 0.1272, 0.0502, 0.0864], ["O", 0.567, 0.0499, 0.2999], ["Y", 0.4841, 0.5425, 0.8984], ["O", 0.865, 0.8391, 0.223], ["O", 0.4163, 0.5572, 0.3059], ["O", 0.7733, 0.3559, 0.8856], ["O", 0.9795, 0.7794, 0.8677], ["Y", 0.7195, 0.2011, 0.236], ["Y", 0.738, 0.0734, 0.5252], ["Y", 0.795, 0.16, 0.9289], ["O", 0.3568, 0.051, 0.3311], ["O", 0.8875, 0.3235, 0.3278], ["Y", 0.0488, 0.7294, 0.2555], ["O", 0.7606, 0.4973, 0.5536], ["O", 0.7672, 0.6444, 0.9266], ["B", 0.0084, 0.5206, 0.1289], ["O", 0.297, 0.8684, 0.5261], ["O", 0.1487, 0.5191, 0.7751], ["O", 0.7723, 0.9519, 0.9323], ["O", 0.2952, 0.8275, 0.8338], ["O", 0.9202, 0.6307, 0.3923], ["Y", 0.7861, 0.4899, 0.3682], ["Y", 0.463, 0.9482, 0.4686], ["Y", 0.2304, 0.2618, 0.5109], ["O", 0.3442, 0.3757, 0.3807], ["O", 0.3574, 0.5201, 0.7663], ["O", 0.6412, 0.1454, 0.0567], ["O", 0.0567, 0.3247, 0.4552], ["B", 0.4548, 0.0524, 0.2542], ["Y", 0.8832, 0.9165, 0.7601], ["Y", 0.4507, 0.2132, 0.0287], ["Y", 0.303, 0.6975, 0.4455], ["O", 0.558, 0.3438, 0.6033], ["O", 0.7331, 0.7721, 0.7581], ["O", 0.6679, 0.6709, 0.3729], ["O", 0.2588, 0.75, 0.2583], ["O", 0.9761, 0.0639, 0.8584], ["O", 0.4703, 0.0798, 0.8852], ["O", 0.9078, 0.7021, 0.5936], ["O", 0.4322, 0.0382, 0.1373], ["O", 0.7018, 0.4049, 0.1936], ["Y", 0.1264, 0.9048, 0.9342], ["B", 0.5512, 0.7041, 0.4039], ["B", 0.5896, 0.4329, 0.1455], ["Y", 0.0774, 0.9477, 0.5101], ["O", 0.8795, 0.1729, 0.1022], ["O", 0.0433, 0.834, 0.0905], ["O", 0.5931, 0.5317, 0.0719], ["O", 0.0628, 0.2021, 0.2824], ["O", 0.9141, 0.6065, 0.1355], ["O", 0.7101, 0.1753, 0.7158], ["B", 0.0766, 0.1352, 0.8541], ["B", 0.4374, 0.4511, 0.3683], ["O", 0.4895, 0.7877, 0.3338], ["B", 0.9672, 0.6837, 0.4861], ["Y", 0.2451, 0.3549, 0.8485], ["Y", 0.8552, 0.7854, 0.0339], ["Y", 0.2937, 0.4517, 0.1787], ["O", 0.3557, 0.5699, 0.0477], ["O", 0.8025, 0.0522, 0.3336], ["O", 0.9917, 0.4258, 0.0575], ["O", 0.096, 0.8847, 0.6973]]}, "run_times": ["r²SCAN and HSE06 on the channel's crystal in our DFT code (4 atoms): 11 s on 16 vCPUs (Intel Xeon).", "melt, quench and vibrations of the glass with PET-MAD, 6 runs (100 atoms): 1,463 to 1,581 s each on 4 vCPUs (AMD EPYC).", "r²SCAN relaxation of the glass in our DFT code, 6 runs (100 atoms): 143 to 268 s each on 16 vCPUs (AMD EPYC).", "levels of the glass in our DFT code, once with HSE06 and twice with dielectric-dependent PBE0, 6 runs (100 atoms): 179 to 656 s each on 16 vCPUs (AMD EPYC, Intel Xeon).", "melt and quench of the insulator on the channel with PET-MAD, 10 runs (287 atoms): 721 to 3,861 s each on 16 vCPUs (AMD EPYC, Intel Xeon).", "r²SCAN relaxation of the stack in our DFT code, 10 runs (377 atoms): 347 to 742 s each on 16 vCPUs (AMD EPYC, Intel Xeon)."]}